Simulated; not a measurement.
{"formula": "Nb6VNi", "space_group": "I4/mmm", "property": "magnetic moments under pressure", "method": {"name": "r²SCAN, from cells of slightly less and more volume with the shape and atoms relaxed, at 0 K", "program": "dft", "known_error": "In our tests of r²SCAN on three strongly magnetic metals, the net moment's fall with pressure was within 12% of the measured one in two of them, but three times too small in YFe₂, and in 29 crystals whose d ln m/d ln V was 1 or more, another meta-GGA found no magnetic order in half, and typically differed by a factor of two in the rest."}, "notes": ["The remaining notes are on the crystal's structure and ground state.", "r²SCAN can give a metal moments that are too large, or that the real one lacks, and can choose the wrong order."], "structure": {"cell": {"a": 4.569, "c": 12.72}, "sites": [["Nb", "4e", 0, 0, 0.2452], ["Nb", "8g", 0, 0.5, 0.1199], ["V", "2a", 0, 0, 0], ["Ni", "2b", 0, 0, 0.5]], "relaxed_in": "r²SCAN", "starting_structure": "a calculated one from the Alexandria database"}, "values": {"log_moment_slope_with_log_volume": 9.01, "hydrostatic_bulk_modulus_GPa": 169}, "ground_state": {"method": "r²SCAN", "program": "dft", "energy_above_hull_meV_per_atom": 100, "magnetic_order": "antiferromagnetic"}, "notes_on_the_results": {"notes": ["With 2% less and more volume (steps of 0.02 in ln V), and the shape and atoms relaxed, in the same magnetic order, the pressure changes by +3.50 and −3.27 GPa, which is a bulk modulus of 169 GPa. Each 1% of volume changes a by 0.38% and c by 0.24%.", "The integral of the spin density's size, which is 0.17 μB per atom, changes by −18.28% when squeezed and by +17.75% when stretched, so d ln m/d ln V is 9.01."]}, "run_times": {"this_property": ["r²SCAN relaxation in a fixed cell, 8 runs (16 atoms, 320 k-points, spin-polarised): from 44 s (2 steps) to 3.0 min (3 steps) on 16 vCPUs (Intel Xeon), summing to 11 min."]}}